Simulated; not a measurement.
{"subject": "Diffusion of one W adatom on bare GaN(10-10)", "series": ["Adatoms on bare GaN(10-10), in which the adatom changes", "W adatoms on bare faces of compounds and semiconductors, in which the substrate changes"], "substrate": "The cell has Ga₄₈N₄₈ and one adatom, in 10.85 × 10.35 Å at 118°, and is 24.6 Å high. The slab was cut from the bulk crystal, with 4 bilayers and a bare, relaxed back. The lowest 2 are held. Its lattice constants are r²SCAN+rVV10's. The clean slab was relaxed in each semilocal method, also from one random shake, which found nothing lower by over 0.02 eV.", "method": {"r²SCAN+rVV10": "Plane-wave PAW in the DFT code, with a cutoff of 510 eV (the middle of a smooth one), 2 × 2 k-points centred on Γ, Gaussian smearing of 0.01 eV extrapolated to zero, and a dipole correction. Spin is collinear, with a free moment. Each site and saddle is converged to 0.03 eV/Å on DFT's own forces, and each saddle's DFT curvature along its path is negative or nearly zero, unless a doubt says otherwise. Forces had an SCF tolerance of 1e-6 eV an atom, which is looser than the default. Each energy had the default, and the program's search for lower electronic states.", "rev-vdW-DF2": "Converged in the same way in the same cell, with a cutoff of 510 eV. r²SCAN+rVV10's points didn't give its barriers, so it had a search of its own, from those paths.", "PBEsol": "Converged in the same way in the same cell, with a cutoff of 510 eV. r²SCAN+rVV10's points didn't give its barriers, so it had a search of its own, from those paths.", "HSE06+D3(BJ)": "Single points on r²SCAN+rVV10's structures, at 510 eV, with the search for lower electronic states. D3 has its published weights, under which its coefficients can jump along a path, so the barriers are HSE06's without it. Only each route's highest saddle was repeated.", "search": "The learned potential PET-MAD-S v1.6.0 and then PET-OMat-S v1.0.0, corrected to this case's 107 r²SCAN+rVV10 points, proposed the structures. From 18 unlike places it found 6 sites and traced 8 paths between sites. Exchange with the surface's atoms isn't covered. Every energy here is DFT's, but which sites a saddle joins, and the stability of each point in other directions, rest on that corrected potential. Routes that stop at a minimum beneath the surface weren't sought.", "left_out": "The energies have no zero-point or thermal part, and no spin–orbit coupling. The cell is neutral, and the surface has no defects but those named."}, "known_errors": ["Against 87 measured barriers on flat faces, mostly of metals, r²SCAN+rVV10's median error is 26% (0.08 eV), more often too high than too low, which misses our mark of 20%. Between cases that share an adatom or a substrate and differ by over 0.1 eV, it has the right order in 169 of 186 pairs, with a mean error of 47% of the mean difference. The measurements have errors too, and those of different laboratories sometimes differ severalfold. Only 9 of them aren't on metals (Ge(001), Si(001), TiO2(110), graphene), and there the median error is 31% (0.09 eV), or 26% in PBEsol.", "Against 26 measured adsorption energies of metal atoms, nearly all on metals, r²SCAN+rVV10's median error is 26% (0.53 eV; always guessing the measured median gives 15%), and it binds too strongly in 21. That misses our mark of 10%.", "A harder search from other starts, begun on another potential, was made for 19 random cases of this sort (4 slower ones, on the less symmetric faces above all, had not ended, and may do worse). It changed 1 of 18 barriers by over 0.03 eV (+0.12 eV), and 3 more had a value in only one of the searches. Rearranged structures are only met by chance, and it met one over 0.1 eV below the usual search's lowest in 4 of those cases. In one its lowest site was 0.1 eV (3%) lower.", "Thicker or wider slabs of this sort weren't tried with an adatom."], "meanings": "An adsorption energy is from the clean slab and the free atom, and is negative where the atom binds. A barrier for hopping is the highest saddle on the lowest route that was found from the adatom's lowest site to a copy of it, less that site's energy. A structure counts as rearranged, and not as a site, if an atom of the slab has left its place, or if the adatom lies over 2 Å below where it would touch the slab from above (by covalent radii).", "doubts": ["Some of these results are doubtful; see the notes after them."], "energies_eV": {"barrier for hopping, in the easiest direction": {"r²SCAN+rVV10": 1.123, "rev-vdW-DF2": 1.542, "PBEsol": 1.531, "HSE06": 1.034}, "barrier for hopping, in any other direction": {"r²SCAN+rVV10": 2.909, "rev-vdW-DF2": 3.658, "PBEsol": 3.691, "HSE06": 2.702}, "adsorption energy": {"r²SCAN+rVV10": -4.197, "rev-vdW-DF2": -4.961, "PBEsol": -4.929, "HSE06+D3(BJ)": -4.079}, "adsorption energy in the rearranged structure": {"r²SCAN+rVV10": -4.755}}, "agreement_between_methods": ["The barrier for hopping spans 0.508 eV among these 4 methods, or 39% of their mean size.", "The adsorption energy spans 0.882 eV among these 4 methods, or 19% of their mean size.", "They agree on the sign of each energy that more than one of them gives."], "routes_in_r²SCAN+rVV10": {"barrier for hopping, in the easiest direction": "The route runs along [1-210]. On the corrected potential the route has 2 moves, of 1.7 and 1.7 Å, and advances by (-2.8, -1.5) Å.", "barrier for hopping, in any other direction": "The route runs across [1-210]. On the corrected potential the route has 2 moves, of 2.2 and 3.1 Å, and advances by (-2.5, 4.5) Å."}, "sites_and_saddles_in_r²SCAN+rVV10": {"lowest site": {"nearest_neighbours_A": "2 N at 1.91, 3 Ga at 2.57", "height_over_the_clean_slab's_outermost_atom_A": 1.18, "most_displaced_atom_of_the_slab": "Ga, by 0.73 Å", "adatom's_Bader_charge_e": 1.19, "adatom's_Hirshfeld_moment_muB": 1.76, "cell's_moment_muB": 2.0, "highest_filled_and_lowest_empty_level_at_the_sampled_k_points_from_the_vacuum_eV": {"r²SCAN+rVV10": [-4.6, -4.06], "HSE06+D3(BJ)": [-4.91, -3.63]}, "atoms_around_the_adatom_A": "W 0.00 0.00 0.00; N -1.60 -0.10 -1.04; N 0.95 1.28 -1.04; Ga -0.59 1.08 -2.25; Ga 2.22 -0.92 -0.92; Ga -0.44 -2.36 -0.92; N 1.07 -1.97 -2.16; N -1.49 2.74 -2.15; Ga -3.25 -0.60 -1.94; Ga 2.27 2.40 -1.94; N -0.21 0.38 -3.97; Ga 0.73 -1.35 -3.91"}, "saddle of the hop in the easiest direction": {"energy_over_the_lowest_site_eV": 1.123, "nearest_neighbours_A": "1 N at 1.89, 1 Ga at 2.47", "height_over_the_clean_slab's_outermost_atom_A": 1.47, "most_displaced_atom_of_the_slab": "Ga, by 0.91 Å, with its neighbours 1 N at 1.95, 1 N at 2.01, 1 W at 2.47 Å", "adatom's_Bader_charge_e": 0.76, "adatom's_Hirshfeld_moment_muB": 3.06, "cell's_moment_muB": 4.0, "highest_filled_and_lowest_empty_level_at_the_sampled_k_points_from_the_vacuum_eV": {"r²SCAN+rVV10": [-4.09, -3.81], "HSE06+D3(BJ)": [-4.38, -3.36]}, "adatom's_rough_share_of_the_motion_along_the_path": 0.64, "atoms_around_the_adatom_A": "W 0.00 0.00 0.00; N 0.40 1.28 -1.32; Ga 1.85 -1.12 -1.20; N -2.08 -0.36 -1.44; Ga -1.19 -2.03 -1.54; Ga -1.13 0.96 -2.43; N 0.52 -1.98 -2.43; Ga 1.71 2.38 -2.22; N 3.29 -0.47 -2.33; N -2.04 2.67 -2.40"}, "saddle of the hop in another direction": {"energy_over_the_lowest_site_eV": 2.909, "nearest_neighbours_A": "1 Ga at 2.79, 1 Ga at 2.80", "height_over_the_clean_slab's_outermost_atom_A": 2.13, "most_displaced_atom_of_the_slab": "Ga, by 0.10 Å", "adatom's_Bader_charge_e": 0.23, "adatom's_Hirshfeld_moment_muB": 5.04, "cell's_moment_muB": 6.0, "highest_filled_and_lowest_empty_level_at_the_sampled_k_points_from_the_vacuum_eV": {"r²SCAN+rVV10": [-4.94, -3.77], "HSE06+D3(BJ)": [-5.3, -3.55]}, "adatom's_rough_share_of_the_motion_along_the_path": 0.96, "atoms_around_the_adatom_A": "W 0.00 0.00 0.00; Ga -1.52 -0.51 -2.29; Ga 1.26 1.00 -2.29; N 0.24 -0.44 -3.06; N -2.40 1.10 -2.15; N 0.39 2.61 -2.15; Ga 1.16 -2.14 -2.94; Ga -1.30 2.40 -2.95; N 0.07 -3.44 -2.13; N 2.86 -1.93 -2.13"}, "other site 1": {"energy_over_the_lowest_site_eV": 0.915, "nearest_neighbours_A": "1 N at 2.00, 1 Ga at 2.61", "height_over_the_clean_slab's_outermost_atom_A": 1.7, "most_displaced_atom_of_the_slab": "Ga, by 0.47 Å", "adatom's_Bader_charge_e": 0.5, "adatom's_Hirshfeld_moment_muB": 3.67, "cell's_moment_muB": 4.0, "highest_filled_and_lowest_empty_level_at_the_sampled_k_points_from_the_vacuum_eV": {"r²SCAN+rVV10": [-4.55, -3.47]}, "atoms_around_the_adatom_A": "W 0.00 0.00 0.00; N 0.53 -0.99 -1.65; Ga -1.02 1.88 -1.50; Ga 1.67 0.38 -2.58; Ga -1.23 -1.20 -2.58; N 0.69 2.03 -2.61; N -2.09 0.52 -2.61; Ga 1.43 -2.63 -1.93; N 3.32 0.51 -1.69; N -2.24 -2.51 -1.69"}, "other site 2": {"energy_over_the_lowest_site_eV": 0.996, "nearest_neighbours_A": "1 N at 1.85, 1 Ga at 2.52", "height_over_the_clean_slab's_outermost_atom_A": 1.76, "most_displaced_atom_of_the_slab": "Ga, by 0.98 Å, with its neighbours 2 N at 1.99, 1 N at 2.50, 1 W at 2.52 Å", "adatom's_Bader_charge_e": 0.63, "adatom's_Hirshfeld_moment_muB": 3.5, "cell's_moment_muB": 4.0, "highest_filled_and_lowest_empty_level_at_the_sampled_k_points_from_the_vacuum_eV": {"r²SCAN+rVV10": [-4.24, -3.72]}, "atoms_around_the_adatom_A": "W 0.00 0.00 0.00; N -0.44 0.81 -1.61; Ga 0.98 -1.80 -1.46; Ga -2.00 0.30 -2.59; Ga 0.84 1.84 -2.59; N -3.03 -1.03 -1.76; N 2.52 1.98 -1.76; N -0.38 -2.60 -2.66; N 2.39 -1.09 -2.66; Ga -2.14 -2.60 -2.00; Ga 3.35 0.38 -2.00"}, "rearranged structure": {"energy_over_the_lowest_site_eV": -0.558, "nearest_neighbours_A": "1 N at 1.85, 1 N at 1.87, 1 N at 1.96, 1 Ga at 2.50, 1 Ga at 2.67, 1 Ga at 2.68", "height_over_the_clean_slab's_outermost_atom_A": 0.42, "most_displaced_atom_of_the_slab": "Ga, by 1.60 Å, with its neighbours 1 N at 2.05, 1 N at 2.11, 1 N at 2.46, 1 W at 2.67, 1 Ga at 2.72 Å", "adatom's_Bader_charge_e": 1.86, "adatom's_Hirshfeld_moment_muB": -0.82, "highest_filled_and_lowest_empty_level_at_the_sampled_k_points_from_the_vacuum_eV": {"r²SCAN+rVV10": [-4.76, -4.14]}, "atoms_around_the_adatom_A": "W 0.00 0.00 0.00; N 0.72 1.65 -0.43; N -1.80 0.29 -0.41; N 0.66 -1.30 -1.31; Ga -0.98 1.77 -1.47; Ga 2.51 -0.89 0.26; Ga -0.71 -2.57 0.25; Ga 0.36 -0.72 -3.13; N -0.57 1.00 -3.19; Ga 1.63 -3.00 -1.38; Ga 1.91 2.97 -1.18; Ga -3.54 -0.04 -1.17; N 3.58 0.09 -1.27; N -2.08 -2.96 -1.26; N -1.86 3.42 -1.30"}}, "in_the_other_searches": {"rev-vdW-DF2": {"lowest site": {"nearest_neighbours_A": "2 N at 1.87, 1 Ga at 2.56, 1 Ga at 2.60, 1 Ga at 2.61", "size_of_the_adatom's_moment_muB": 0.02}, "saddle of the easiest hop": {"nearest_neighbours_A": "1 N at 1.84, 1 Ga at 2.51", "size_of_the_adatom's_moment_muB": 2.98}}, "PBEsol": {"lowest site": {"nearest_neighbours_A": "2 N at 1.87, 1 Ga at 2.53, 1 Ga at 2.57, 1 Ga at 2.58", "size_of_the_adatom's_moment_muB": 0.03}, "saddle of the easiest hop": {"nearest_neighbours_A": "1 N at 1.84, 1 Ga at 2.49", "size_of_the_adatom's_moment_muB": 3.17}}}, "clean_surface": {"band_edges_on_a_Γ_centred_2x2_mesh_from_the_vacuum_eV": {"r²SCAN+rVV10": [-5.87, -3.9], "HSE06+D3(BJ)": [-6.27, -3.46]}, "the_same_at_the_k_points_of_the_adatom's_runs,_which_can_miss_the_edges": {"r²SCAN+rVV10": [-5.87, -3.91], "HSE06+D3(BJ)": [-6.27, -3.46]}}, "free_atom": {"moment_muB": {"r²SCAN+rVV10": 6.0, "rev-vdW-DF2": 6.0, "PBEsol": 6.0, "HSE06+D3(BJ)": 6.0}, "note": "Each is that method's lowest state, while the real atom has 4 unpaired electrons (by ASE's table)."}, "notes_on_the_results": {"doubts": ["r²SCAN+rVV10 converged on a lower minimum than the one given, which the search's last paths don't include, so it may have missed a lower site.", "The search met a structure in which the atom has gone beneath the surface, or displaced or reacted with its atoms, and which is 0.56 eV lower in r²SCAN+rVV10, 0.66 eV lower in rev-vdW-DF2 and 0.55 eV lower in PBEsol. So any barriers are those of a metastable adatom, and the barrier to that structure, which wasn't calculated, may be lower.", "In r²SCAN+rVV10 a path between sites that is lower than the hop leads down into a rearranged structure, on the corrected potential. It wasn't counted as a hop, so the atom may well sink or react before it hops, and no rates are given.", "In r²SCAN+rVV10, rev-vdW-DF2, PBEsol and HSE06+D3(BJ) the spin differs between a site and its saddle. The barrier assumes that it changes freely, and a crossing of the two states elsewhere on the path could lie higher.", "The methods give the adatom unlike spins at its lowest site, with 1.8 μB in r²SCAN+rVV10, 0.0 μB in rev-vdW-DF2, 0.0 μB in PBEsol and 1.8 μB in HSE06+D3(BJ)."]}, "run_times": ["r²SCAN+rVV10 relaxation of a clean slab (96 atoms): 100 s on 16 vCPUs (AMD EPYC).", "search for sites and paths on the learned potential PET-MAD-S v1.6.0 (97 atoms): 244 s on 8 vCPUs (Intel Xeon).", "r²SCAN+rVV10 single points that steer the search in the DFT code, 10 runs (97 atoms): 110 to 662 s each on 16 vCPUs (AMD EPYC, AMD EPYC 9755, Intel Xeon).", "search for sites and paths on the learned potential PET-OMat-S v1.0.0, corrected to the DFT points so far, 14 runs (97 atoms): 431 to 1,245 s each on 8 vCPUs (AMD EPYC, Intel Xeon).", "r²SCAN+rVV10 points that settle a minimum, and its search for lower states, in the DFT code, 6 runs (97 atoms): 611 to 1,421 s each on 16 vCPUs (AMD EPYC, AMD EPYC 9755, Intel Xeon).", "r²SCAN+rVV10 points that settle a saddle, and its search for lower states, in the DFT code, 6 runs (97 atoms): 264 to 2,415 s each on 16 vCPUs (AMD EPYC, Intel Xeon).", "r²SCAN+rVV10 single point of a clean slab, with the search for lower states, in the DFT code (96 atoms): 75 s on 16 vCPUs (AMD EPYC).", "r²SCAN+rVV10 states of a free atom in the DFT code (1 atoms): 32 s on 8 vCPUs (AMD EPYC).", "r²SCAN+rVV10 single point of a clean slab, for its band edges, in the DFT code (96 atoms): 11 s on one H200.", "r²SCAN+rVV10 single points for the adatom's vibrations in the DFT code, 3 runs (97 atoms): 256 to 571 s each on 16 vCPUs (AMD EPYC, Intel Xeon).", "rev-vdW-DF2 relaxation of a clean slab, 2 runs (96 atoms): 28 to 140 s each on 16 vCPUs (AMD EPYC).", "rev-vdW-DF2 single point of a clean slab, with the search for lower states, in the DFT code (96 atoms): 91 s on 16 vCPUs (AMD EPYC).", "rev-vdW-DF2 states of a free atom in the DFT code (1 atoms): 27 s on 8 vCPUs (AMD EPYC).", "rev-vdW-DF2 points that settle a minimum, and its search for lower states, in the DFT code, 3 runs (97 atoms): 295 to 1,275 s each on 16 vCPUs (AMD EPYC).", "rev-vdW-DF2 points that settle a saddle, and its search for lower states, in the DFT code, 7 runs (97 atoms): 227 to 2,390 s each on 16 vCPUs (AMD EPYC, Intel Xeon, Intel Xeon 6975P-C).", "rev-vdW-DF2 single points that steer the search in the DFT code, 8 runs (97 atoms): 110 to 549 s each on 16 vCPUs (AMD EPYC, AMD EPYC 9755, Intel Xeon, Intel Xeon Platinum 8488C).", "search for sites and paths on the learned potential PET-OMat-S v1.0.0, corrected to the DFT points so far, 2 runs (97 atoms): 271 to 866 s each on 16 vCPUs (AMD EPYC, Intel Xeon).", "PBEsol relaxation of a clean slab, 2 runs (96 atoms): 22 to 100 s each on 16 vCPUs (AMD EPYC).", "PBEsol single point of a clean slab, with the search for lower states, in the DFT code (96 atoms): 62 s on 16 vCPUs (AMD EPYC).", "PBEsol states of a free atom in the DFT code (1 atoms): 14 s on 8 vCPUs (AMD EPYC).", "PBEsol points that settle a minimum, and its search for lower states, in the DFT code, 3 runs (97 atoms): 454 to 1,589 s each on 16 vCPUs (AMD EPYC 9755, Intel Xeon 6975P-C, Intel Xeon Platinum 8488C).", "PBEsol points that settle a saddle, and its search for lower states, in the DFT code, 4 runs (97 atoms): 217 to 2,598 s each on 16 vCPUs (AMD EPYC, AMD EPYC 9755, Intel Xeon).", "PBEsol single points that steer the search in the DFT code, 6 runs (97 atoms): 120 to 409 s each on 16 vCPUs (AMD EPYC, Intel Xeon, Intel Xeon 6975P-C, Intel Xeon Platinum 8375C).", "HSE06+D3(BJ) single point of a clean slab, with the search for lower states, in the DFT code (96 atoms): 38 s on one H200.", "HSE06+D3(BJ) states of a free atom in the DFT code (1 atoms): 36 s on 8 vCPUs (AMD EPYC).", "HSE06+D3(BJ) single point of a clean slab, for its band edges, in the DFT code (96 atoms): 11 s on one H200.", "HSE06+D3(BJ) single points, with the search for lower states, in the DFT code (97 atoms): 8,838 s on 32 vCPUs (Intel Xeon)."]}